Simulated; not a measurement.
{"series": "H beside Mg on the Ga site of GaN in a stack of Al₂O₃ on GaN(0001), by its depth at interface 1, the Ga face, (0001), of GaN under Al₂O₃", "what_changes": "its depth, and with it the local bonds and strain, which differ from site to site", "about": "These values are gathered from the members' own records, and the series may have further members that aren't given here. A pair of members is compared in the methods that have both. The methods disagree on it if two put it in opposite orders, each by more than any stated margin, and it's otherwise too close to tell if one is within that margin. Signs are counted likewise. A percentage is null where the mean size is within the margin. Agreement between methods doesn't show that they're right.", "quantities": [{"quantity": "the binding energy against the free atoms or radicals, in eV, with the Fermi level at mid-gap in GaN", "methods_and_checks": ["Plane-wave PAW DFT, with waves that fade out about a cutoff of 510 eV and end at 561, the one k-point (¼, ¼, ¼) and 0.01 eV of Gaussian smearing. The meta-GGA r²SCAN and the screened hybrid HSE06 each relaxed all the atoms, at a fixed lattice. The learned potential PET-MAD proposed the forms. Each defect is in its lowest held charge, and a group such as OH is whole unless a note says otherwise. A layer's band edges are calculated apart, in the same functional on a k-mesh, and lined up by the potential at its inner atoms. They are the bulk material's, and lack a thin layer's confinement, though a monolayer's are those of the lone sheet. A crystal's have r²SCAN's shift from spin–orbit coupling, which nothing else has, and a glass's lie in the tails of its bands. Against 10 measured activation energies of H₂'s reaction with dangling bonds and of the H's loss, with zero-point terms, HSE06 was 0.35 eV off on average (16% of their size). That missed our marks, but beat predicting no change between like cases. The others' mean misses were: HISS 0.36 eV (17%), r²SCAN 0.39 eV (18%). At the Si and Ge of a channel, its barriers counted from H₂ in the gas were on average 0.33 eV too low (21%), and its energies to free an H atom 0.48 eV too high (18%). Some of the measured barriers count from H₂ dissolved in the oxide, which could move that first error by 0.1 eV (6%) either way. Those are all in Si, SiGe, SiC or SiO₂, and no other material's, passivant's or step's energy was checked. r²SCAN's anharmonic X–H stretches were on average 2.6% from 12 measured ones, some of them on free surfaces. That failed our check, as it did no better between like cases than predicting no change. Against 10 measured levels of dangling bonds at Si and SiC under SiO₂, HSE06 was 0.58 eV off on average (28% of the gap). That failed our check, as it did no better between like cases than predicting no change. On Si its +1/0 levels were on average 0.31 eV too low (28%), and its 0/−1 levels 0.13 eV too high (12%). On SiC those of a C adatom over a second-layer C, which may not be the measured centre, were 2.01 eV too high (62%). On the hollow site, which was tried afterwards, its +1/0 level was 0.43 eV too low (13%), and its 0/−1 level 0.92 eV too high (28%). Against 46 measured levels of main-group defects in bulk crystals, placed in the middle of such stacks' channels, HSE06 gave a value for 43, and was 0.13 eV off on average (7% of the gap). That missed our marks, but beat predicting no change between like cases. Against 24 measured levels of transition metals placed likewise, HSE06 was 0.18 eV off on average (13% of the gap). That passed our check. Against 9 measured levels in insulators, which are less surely assigned, HSE06 gave a value for 7, and was 0.54 eV off on average (8% of the insulator's calculated gap), mostly too low. That missed our marks, but beat predicting no change between like cases. Against 36 measured valence offsets at insulators, HSE06 was 0.73 eV off on average (36% of their size), mostly too low. That missed our marks, but beat predicting no change between like cases. HSE06's isotropic hyperfine couplings were a median of 22% from 9 measured ones. That missed our marks, but beat predicting no change between like cases. For Al₂O₃ on GaN(0001), the HSE06 barrier for holes from GaN into amorphous Al₂O₃, at its (0001) face, is 0.65 eV (60%) under the median of 5 laboratories' measurements, which span 1.4 eV. For Al₂O₃ on GaN(0001), the HSE06 barrier for holes from GaN into amorphous Al₂O₃, at its (000-1) face, is 0.56 eV (28%) under one laboratory's measurement. For Al₂O₃ on GaN(0001), the HSE06 barrier for electrons from GaN into amorphous Al₂O₃, at its (0001) face, is 0.40 eV (18%) under one laboratory's measurement. On Al₂O₃ on GaN(0001): The disorder of so small a cell leaves a built-in field of about 0.9 V/nm in the film, in HSE06, which shifts its levels with depth. The Al₂O₃ has partly ordered, following the crystal, with its O in five planes, so it is no true glass, though its band edges are taken as the glass's."], "members": [{"member": "at a depth of 0.6 Å (Ga139, which was bonded to three N and one O)", "note": "At mid-gap HSE06 has the charge −1 when bare, and 0 with the passivant. Bare: In HSE06's charge +1 the stack's own anions have bonded to each other (N125–O151), which takes two holes. A level that makes such a bond may be the stack's own, and the search reaches it beside only some defects.", "HSE06": 2.97, "HISS": 2.92, "r²SCAN": 2.86}, {"member": "at a depth of 3.5 Å (Ga110, which was bonded to four N)", "note": "At mid-gap HSE06 has the charge −1 when bare, and 0 with the passivant. Bare: In HSE06's charge +1 the stack's own anions have bonded to each other (N125–O151), which takes two holes. A level that makes such a bond may be the stack's own, and the search reaches it beside only some defects.", "HSE06": 2.88, "HISS": 2.92, "r²SCAN": 2.69}, {"member": "at a depth of 6.2 Å (Ga79, which was bonded to four N)", "note": "At mid-gap HSE06 has the charge −1 when bare, and 0 with the passivant.", "HSE06": 2.31, "HISS": 2.34, "r²SCAN": 2.16}], "agreement": {"margin": 0.05, "all methods": {"on_each_member's_sign": {"agree": 3, "disagree": 0}, "on_each_pair's_order": {"agree": 2, "disagree": 0, "too_close_to_tell": 1}}, "HISS against HSE06": {"on_each_member's_sign": {"agree": 3, "disagree": 0}, "on_each_pair's_order": {"agree": 2, "disagree": 0, "too_close_to_tell": 1}, "mean_difference": 0.00667, "mean_absolute_difference_as_percent_of_the_mean_size": 1.5, "mean_absolute_difference_in_changes_between_members_as_percent_of_their_mean_size": 13.6}, "r²SCAN against HSE06": {"on_each_member's_sign": {"agree": 3, "disagree": 0}, "on_each_pair's_order": {"agree": 3, "disagree": 0}, "mean_difference": -0.15, "mean_absolute_difference_as_percent_of_the_mean_size": 5.5, "mean_absolute_difference_in_changes_between_members_as_percent_of_their_mean_size": 12.1}}}, {"quantity": "the energy that passivation takes up, in eV, with atoms exchanged with their elements and the Fermi level at mid-gap in GaN", "methods_and_checks": ["Plane-wave PAW DFT, with waves that fade out about a cutoff of 510 eV and end at 561, the one k-point (¼, ¼, ¼) and 0.01 eV of Gaussian smearing. The meta-GGA r²SCAN and the screened hybrid HSE06 each relaxed all the atoms, at a fixed lattice. The learned potential PET-MAD proposed the forms. Each defect is in its lowest held charge, and a group such as OH is whole unless a note says otherwise. A layer's band edges are calculated apart, in the same functional on a k-mesh, and lined up by the potential at its inner atoms. They are the bulk material's, and lack a thin layer's confinement, though a monolayer's are those of the lone sheet. A crystal's have r²SCAN's shift from spin–orbit coupling, which nothing else has, and a glass's lie in the tails of its bands. Against 10 measured activation energies of H₂'s reaction with dangling bonds and of the H's loss, with zero-point terms, HSE06 was 0.35 eV off on average (16% of their size). That missed our marks, but beat predicting no change between like cases. The others' mean misses were: HISS 0.36 eV (17%), r²SCAN 0.39 eV (18%). At the Si and Ge of a channel, its barriers counted from H₂ in the gas were on average 0.33 eV too low (21%), and its energies to free an H atom 0.48 eV too high (18%). Some of the measured barriers count from H₂ dissolved in the oxide, which could move that first error by 0.1 eV (6%) either way. Those are all in Si, SiGe, SiC or SiO₂, and no other material's, passivant's or step's energy was checked. r²SCAN's anharmonic X–H stretches were on average 2.6% from 12 measured ones, some of them on free surfaces. That failed our check, as it did no better between like cases than predicting no change. Against 10 measured levels of dangling bonds at Si and SiC under SiO₂, HSE06 was 0.58 eV off on average (28% of the gap). That failed our check, as it did no better between like cases than predicting no change. On Si its +1/0 levels were on average 0.31 eV too low (28%), and its 0/−1 levels 0.13 eV too high (12%). On SiC those of a C adatom over a second-layer C, which may not be the measured centre, were 2.01 eV too high (62%). On the hollow site, which was tried afterwards, its +1/0 level was 0.43 eV too low (13%), and its 0/−1 level 0.92 eV too high (28%). Against 46 measured levels of main-group defects in bulk crystals, placed in the middle of such stacks' channels, HSE06 gave a value for 43, and was 0.13 eV off on average (7% of the gap). That missed our marks, but beat predicting no change between like cases. Against 24 measured levels of transition metals placed likewise, HSE06 was 0.18 eV off on average (13% of the gap). That passed our check. Against 9 measured levels in insulators, which are less surely assigned, HSE06 gave a value for 7, and was 0.54 eV off on average (8% of the insulator's calculated gap), mostly too low. That missed our marks, but beat predicting no change between like cases. Against 36 measured valence offsets at insulators, HSE06 was 0.73 eV off on average (36% of their size), mostly too low. That missed our marks, but beat predicting no change between like cases. HSE06's isotropic hyperfine couplings were a median of 22% from 9 measured ones. That missed our marks, but beat predicting no change between like cases. For Al₂O₃ on GaN(0001), the HSE06 barrier for holes from GaN into amorphous Al₂O₃, at its (0001) face, is 0.65 eV (60%) under the median of 5 laboratories' measurements, which span 1.4 eV. For Al₂O₃ on GaN(0001), the HSE06 barrier for holes from GaN into amorphous Al₂O₃, at its (000-1) face, is 0.56 eV (28%) under one laboratory's measurement. For Al₂O₃ on GaN(0001), the HSE06 barrier for electrons from GaN into amorphous Al₂O₃, at its (0001) face, is 0.40 eV (18%) under one laboratory's measurement. On Al₂O₃ on GaN(0001): The disorder of so small a cell leaves a built-in field of about 0.9 V/nm in the film, in HSE06, which shifts its levels with depth. The Al₂O₃ has partly ordered, following the crystal, with its O in five planes, so it is no true glass, though its band edges are taken as the glass's."], "members": [{"member": "at a depth of 0.6 Å (Ga139, which was bonded to three N and one O)", "note": "At mid-gap HSE06 has the charge −1 when bare, and 0 with the passivant. Bare: In HSE06's charge +1 the stack's own anions have bonded to each other (N125–O151), which takes two holes. A level that makes such a bond may be the stack's own, and the search reaches it beside only some defects.", "HSE06": -0.7, "HISS": -0.66, "r²SCAN": -0.52}, {"member": "at a depth of 3.5 Å (Ga110, which was bonded to four N)", "note": "At mid-gap HSE06 has the charge −1 when bare, and 0 with the passivant. Bare: In HSE06's charge +1 the stack's own anions have bonded to each other (N125–O151), which takes two holes. A level that makes such a bond may be the stack's own, and the search reaches it beside only some defects.", "HSE06": -0.61, "HISS": -0.66, "r²SCAN": -0.35}, {"member": "at a depth of 6.2 Å (Ga79, which was bonded to four N)", "note": "At mid-gap HSE06 has the charge −1 when bare, and 0 with the passivant.", "HSE06": -0.05, "HISS": -0.08, "r²SCAN": 0.17}], "agreement": {"margin": 0.05, "all methods": {"on_each_member's_sign": {"agree": 2, "disagree": 1}, "on_each_pair's_order": {"agree": 2, "disagree": 0, "too_close_to_tell": 1}}, "HISS against HSE06": {"on_each_member's_sign": {"agree": 2, "disagree": 0, "too_close_to_tell": 1}, "on_each_pair's_order": {"agree": 2, "disagree": 0, "too_close_to_tell": 1}, "mean_difference": -0.0133, "mean_absolute_difference_as_percent_of_the_mean_size": 8.8, "mean_absolute_difference_in_changes_between_members_as_percent_of_their_mean_size": 13.8}, "r²SCAN against HSE06": {"on_each_member's_sign": {"agree": 2, "disagree": 0, "too_close_to_tell": 1}, "on_each_pair's_order": {"agree": 3, "disagree": 0}, "mean_difference": 0.22, "mean_absolute_difference_as_percent_of_the_mean_size": 48.5, "mean_absolute_difference_in_changes_between_members_as_percent_of_their_mean_size": 12.3}}}]}